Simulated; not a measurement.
{"film": "amorphous In–Ga oxide (In:Ga = 1:1)", "defect": "two H in an oxygen vacancy", "method": "Plane-wave PAW DFT in VASP 6.6.1, with the potentials In_d, Ga_d_GW, Zn, O and H, at 450 eV, in a periodic amorphous cell of about 72 metal atoms, made self-consistent at the one k-point (¼, ¼, ¼). Each run begins with a rough one in PBEsol, which in a charged cell gives a BRMIX warning, as it starts from neutral atoms. Every run is a single point at a structure that r²SCAN relaxed in our DFT code, in a cell that a learned potential had quenched. A defect's structure is a minimum from a search about one site. It needn't be the lowest there, nor its charge the stable one. The cell has one defect for about 100 O, and a uniform background cancels any charge. Its O are matched to the perfect film's by the least movement, which also names any vacant site, and a distance from the defect is from the nearest of that site and its H. r²SCAN and LAK are meta-GGAs, and HSE06 is a screened hybrid. A shift is a core electron's binding energy, as XPS sees it, less its element's mean in the perfect cell. An initial-state shift has no hole, and is that of the depth of r²SCAN's 1s level, for the metals too. A shift with the hole comes from the cost in total energy of taking an electron from one atom's O 1s, In 3d, Ga 2p or Zn 2p shell and out of the cell, while the valence electrons relax, without spin, and the atoms and the other core electrons are held. That cost less the 1s level's depth is set against its mean over eight O, or two atoms of that metal, drawn at random from the perfect cell, and the difference is added to the initial-state shift. A defect's cell is aligned with the perfect one on the levels of the half of the atoms that lie furthest from the defect. The atoms described are any hydroxyl's O, the nearest metal to any H on metal and, where electrons are trapped, the nearby metal or pair of metals whose spheres gain most s electrons in r²SCAN. Beside an H, those must also match the metals that hold the electrons in our DFT code. If that leaves no O or no metal, the most changed one is added, which is that within 4 Å whose 1s level the defect moves most, up or down. In, Ga and Zn count as bonded to O within 2.65, 2.35 and 2.5 Å, and to H within 2.45, 2.2 and 2.25, and H to O within 1.3.", "film's_making": "The film is modelled by 8 cubic, periodic and stoichiometric cells of 180 atoms, with no surface and no hydrogen of their own. A learned potential cooled each from a melt, at 10 K/ps from 1,900 to 700 K, at no pressure. r²SCAN relaxed the cells to zero pressure, though a cube keeps a shear stress of about 1 GPa, and aged them: it put a vacancy (neutral, and +2) or a proton at each O, or a hydride beside each metal atom, relaxed, undid that and relaxed again, and kept any form that was over 0.04 eV lower with no O–O or metal–metal bond. A wider search can still find lower ones. A sputtered or ALD film isn't made so, and its structure may differ.", "known_errors": "An initial-state shift can have the wrong sign beside a defect: in our first 450 or so defects, r²SCAN's hole added 0.4 to 1.0 eV at a hydroxyl, and took 0.3 to 1.0 eV from a metal with trapped electrons, 0.2 ± 0.1 from a hydride's metal and 0.1 ± 0.2 from an O beside a vacancy. Beside a charged defect that was alone, with no free carriers, the shifts would be roughly 0.2 eV higher for each positive charge and lower for each negative one, which can be 100% of them, and that isn't added. The few drawn atoms leave the zero of the shifts with a hole unsure by about 0.04 eV, or 8% of a shift of 0.5 eV. In five defects' cells, a cutoff of 600 eV or four k-points moved r²SCAN's shifts by at most 0.01 eV, or 2% of their mean size. Between gases, such shifts were within about 5% of those of PySCF with all electrons, though each metal had only two or three gases. No larger cell was tried, and no second code has repeated a film.", "lab_check": "Against hydroxyls' measured O 1s shifts in eight crystalline hydroxides and oxyhydroxides, r²SCAN's were 14% (0.16 eV) off on average, mostly too small, which passes our bar of 25%. LAK's and HSE06's were 12% off. In amorphous InGaZnO₄, ZnGa₂O₄ and ZnAl₂O₄, seven separations of O 1s from a metal's line, less the same in that metal's own oxide, were 92% (0.23 eV) off in r²SCAN, which misses that bar, though the sources themselves scatter by 0.1 to 0.3 eV. The shifts of metal–metal bonds in GaSe and InSe had the right sign and were 33% too small, but are too few for a test. No shift at a vacancy or a hydride was checked.", "series": "XPS shifts: pairs of H in oxygen vacancies in amorphous In–Ga oxide (In:Ga = 1:1)", "cell": {"name": "cell 6, site 79", "atoms_with_no_defect": "In36 Ga36 O108", "side_Å": 13.23, "film's_density_g/cm³": 6.02}, "charge": "+2", "hydrogen_is": "one H on metal and a hydroxyl", "metals_about_the_vacant_site_in_the_perfect_film": "In3Ga", "atoms_within_4_Å_of_the_defect_or_described_below,_by_their_numbers_in_this_cell,_xyz_in_Å": "the vacant site: -0.43 -0.12 0.31; H 179: 0.00 0.00 0.00; H 180: -1.59 0.29 1.83; O 168: -2.49 0.55 1.50; O 117: -0.08 -0.30 2.50; In 15: 0.03 -1.20 -1.33; In 8: 1.18 0.92 1.35; Ga 46: -3.43 0.91 3.14; Ga 62: -0.59 -2.00 1.75; O 116: -1.25 -2.48 -0.02; O 150: -2.24 -2.05 2.51; O 137: 2.10 1.57 -0.48; In 29: -2.43 1.66 -0.33; O 119: -0.85 2.17 -1.60; O 132: -2.13 1.17 4.48; In 34: -0.48 -0.05 4.66; O 129: 0.31 2.81 1.27; O 158: -1.22 -0.97 -2.90; O 95: 1.40 -2.76 -1.22; O 165: 1.55 -0.64 -2.88; O 174: -3.77 2.69 3.05; In 28: 0.82 3.32 -0.83; O 163: 0.91 -2.98 1.89; O 122: -2.63 3.47 0.58; In 35: -3.58 -2.65 0.99; O 166: 3.53 -0.87 -0.67; O 153: -3.62 0.53 -1.53; O 92: -4.76 -0.04 3.87; O 128: -5.19 -1.00 1.20; Ga 55: 2.76 -1.85 -2.02; O 74: 2.90 1.21 2.44", "atoms": [{"line": "O 1s of atom 168", "is": "a hydroxyl's O", "neighbours_(and_how_many_O_each_metal_has)": "Ga at 1.92 Å (4 O), In at 2.15 Å (4 O); H at 0.987 Å", "from_the_defect_Å": 0.99, "in_the_perfect_film": "Ga at 1.90 Å (4 O), In at 2.11 Å (5 O), In at 2.22 Å (6 O), Ga at 2.34 Å (6 O)", "moved_from_there_Å": 0.99, "initial-state_shift_in_r²SCAN_eV": 1.06, "of_which_the_change_from_the_perfect_film_eV": 0.92, "shift_with_the_hole_eV": {"r²SCAN": 1.65, "LAK": 1.78, "HSE06": 1.68}}, {"line": "In 3d of atom 15", "is": "the nearest metal to an H on metal", "neighbours": "O at 2.02, 2.08, 2.23 and 2.24 Å; H at 1.79 Å; nearest metal Ga at 2.89 Å", "from_the_defect_Å": 1.79, "in_the_perfect_film": "O at 2.02, 2.06, 2.09, 2.23 and 2.27 Å; nearest metal Ga at 2.92 Å", "moved_from_there_Å": 0.16, "initial-state_shift_in_r²SCAN_eV": 0.47, "of_which_the_change_from_the_perfect_film_eV": 0.23, "shift_with_the_hole_eV": {"r²SCAN": 0.26, "LAK": 0.26, "HSE06": 0.27}}], "other_atoms_within_4_Å": {"columns": "the atom (and its neighbours), its distance from the defect in Å, its initial-state shift in r²SCAN, and the change in that from the perfect film, in eV", "rows": ["O 117 (In2Ga) 1.76 0.72 0.86", "In 8 (4 O and 1 H, was 5 O) 2.01 0.64 0.55", "Ga 46 (4 O) 2.34 0.06 0.12", "Ga 62 (4 O, was 5 O) 2.37 0.43 0.39", "O 116 (In2Ga2) 2.52 0.65 0.34", "O 150 (In2Ga) 2.52 -0.05 0.11", "O 137 (In2Ga) 2.67 0.21 0.02", "In 29 (4 O, was 5 O) 2.69 0.51 0.33", "O 119 (In2Ga) 2.83 0.35 0.21", "O 132 (In3Ga, was In2Ga) 2.85 0.35 0.14", "In 34 (5 O) 3.06 0.35 0.36", "O 129 (In2Ga) 3.10 0.09 0.04", "O 158 (In3) 3.29 0.07 -0.11", "O 95 (In2Ga) 3.33 0.06 -0.04", "O 165 (In3Ga) 3.33 0.34 -0.01", "O 174 (InGa2) 3.46 -0.34 0.12", "In 28 (6 O) 3.52 0.01 0.03", "O 163 (In2Ga) 3.54 0.10 0.13", "O 122 (InGa2) 3.58 0.13 0.38", "In 35 (6 O) 3.64 0.57 0.36", "O 166 (InGa2) 3.70 0.12 0.07", "O 153 (InGa2, was InGa3) 3.75 -0.07 0.18", "O 92 (Ga3) 3.78 -0.12 0.07", "O 128 (InGa2, was In2Ga2) 3.87 0.15 0.25", "Ga 55 (4 O) 3.89 -0.06 -0.02", "O 74 (InGa2) 3.98 0.52 0.22"]}, "initial-state_shifts_in_r²SCAN_of_the_cell's_106_O_other_than_a_hydroxyl's": {"mean_change_from_the_perfect_film_of_the_18_within_4_Å_eV": 0.17, "greatest_eV": {"here": 1.2, "at_the_same_sites_in_the_perfect_film": 1.14}, "number_over_+0.8_eV": {"here": 1, "at_the_same_sites_in_the_perfect_film": 1}}, "rough_addition_to_the_shifts_beside_the_defect_if_it_were_alone,_with_no_background_or_free_carriers,_as_a_point_charge_in_the_film's_calculated_static_permittivity_eV": 0.39, "mean_seconds_for_one_hole_on_16_vCPUs,_with_the_last_two_starting_from_r²SCAN's_orbitals": {"the start in PBEsol": 304, "r²SCAN": 496, "LAK": 598, "HSE06": 3027}, "run_times": ["r²SCAN ground state, with core levels and field gradients, in VASP, 2 runs (180 to 181 atoms): 664 to 713 s each on 16 vCPUs (AMD EPYC).", "single points with a core hole in r²SCAN, then LAK, then HSE06, in VASP, 2 runs (181 atoms): 4,061 to 4,793 s each on 16 vCPUs (AMD EPYC).", "LAK ground state, with core levels and field gradients, in VASP (181 atoms): 780 s on 16 vCPUs (AMD EPYC).", "HSE06 ground state, with core levels and field gradients, in VASP (181 atoms): 3,608 s on 16 vCPUs (AMD EPYC)."]}